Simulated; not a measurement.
{"formula": "EuAuAs", "space_group": "P6_3/mmc", "property": "surface energy and work function", "of": {"face": "(1 0 -1 2)", "termination": "AuAs, with 2 Eu at 0.47 Å beneath it as cut"}, "method": {"name": "r²SCAN on a slab", "program": "dft", "known_error": "In our r²SCAN tests on four faces of Fe and Ni, work functions were 0.25 to 1.0 eV too low, and Fe's mean surface energy matched measurement; other magnets' are untested."}, "notes": ["The slab was started in the crystal's magnetic order, and no other was tried at the face.", "The surface stress is rough: in our test on one face of a metal, it went from 0.8 to 1.9 N/m with the mesh and the thickness.", "The moments are sizes, for each element's outermost atoms, however deep those lie. Each is within a sphere whose radius is about 0.4 of its atom's shortest bond, so a change in that bond at the face changes the value by that alone.", "The cut breaks 11.9 Eu–As (3.30 Å), 11.9 Eu–Au (3.30 Å) and 4.0 Au–As (2.57 Å) bonds per nm², for the two new faces together.", "The slab is bare and stoichiometric. A learned potential (PET-OMat) chose its cut and starting positions, from which r²SCAN relaxed it. A reconstruction may have been missed, and no other thickness was tried.", "The values leave out spin–orbit coupling.", "The remaining notes are on the crystal's structure and ground state.", "r²SCAN puts Eu's filled 4f levels too high, which narrows the gap of a compound of divalent Eu or closes it, and its volume can be 5% too small.", "r²SCAN can choose the wrong magnetic order in a metal."], "structure": {"cell": {"a": 4.46, "c": 8.241}, "sites": [["Eu", "2a", 0, 0, 0], ["Au", "2c", "1/3", "2/3", 0.25], ["As", "2d", "1/3", "2/3", 0.75]], "relaxed_in": "r²SCAN", "starting_structure": "a calculated one from the Materials Project", "slab": {"atoms": 24, "thickness_A": 11.3, "surface_cell": {"a": 4.46, "b": 11.3, "gamma": 90.0}}}, "values": {"surface_energy_J_per_m2": 0.73, "work_function_eV": 3.58, "tensile_surface_stress_averaged_over_directions_N_per_m": 0.6, "outer_atoms_move_out_from_slab_middle_A": {"As": -0.11, "Au": -0.32}, "moment_within_spheres_of_topmost_atoms_μB": {"Eu": 6.87}, "their_moment_within_spheres_in_the_crystal_μB": {"Eu": 6.87}}, "ground_state": {"method": "r²SCAN", "program": "dft", "energy_above_hull_meV_per_atom": 0, "magnetic_order": "ferromagnetic"}, "notes_on_the_results": {"notes": ["The remaining notes are on the crystal's structure and ground state.", "Spin–orbit coupling takes the ground state's density of states at the Fermi level from 0.14 to 0.26 per eV per atom."]}, "run_times": {"this_property": ["The learned potential PET-OMat, first guess at the structure, which DFT may not use (6 atoms): 9 s on 4 vCPUs (AMD EPYC).", "The learned potential PET-OMat, screening and relaxations of candidate slabs, 3 runs (at most 96 atoms): from 32 s (1 face) to 3.8 min (13 faces) on 16 vCPUs (AMD EPYC), summing to 5.1 min.", "r²SCAN relaxation in a fixed cell, 4 runs (spin-polarised, cell with vacuum): from 56 s (18 atoms, 45 k-points, 5 steps) to 2.2 min (24 atoms, 36 k-points, 5 steps) on 16 vCPUs (AMD EPYC), summing to 6.0 min.", "r²SCAN single point, 6 runs (spin-polarised): from 39 s (6 atoms, 1,547 k-points) to 1.8 min (24 atoms, 91 k-points, cell with vacuum) on 16 vCPUs (AMD EPYC), summing to 7.4 min.", "r²SCAN single point (6 atoms, 1,495 k-points, spin-polarised): 4.0 min on 4 vCPUs (AMD EPYC).", "Together these used 5.2 vCPU-hours.", "These runs were for 4 cuts of its faces together."]}}